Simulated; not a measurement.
{"formula": "Ag2Ti4O9", "space_group": "C2/m", "property": "point defect", "of": {"defect": "Ag on Ti's site", "site": ["Ti", "4i", 0.3017, 0, 0.6086]}, "method": {"name": "DD-RSH-CAM supercell at one k-point, with the atoms held where r²SCAN left them after a search in PBEsol, and corrected for its size", "program": "VASP 6.6.1, with our DFT code for the band gap and the permittivities, and pydefect 0.10.1 for the correction", "known_error": "This sort of defect wasn't checked systematically, but donors' levels deeper than 0.1 eV were 0.4 eV from measured ones on average, and anion vacancies' 0.2 eV."}, "notes": ["VASP then ran DD-RSH-CAM on four of the defect's structures and on the perfect cell, with the atoms held. Those are the states that were stable in r²SCAN or might become so, and the hybrid hasn't tested any other charge. The valence-band top is the perfect cell's highest level, moved by r²SCAN's step from its k-point to the true top, and the gap of 4.2 eV is DD-RSH-CAM's by our DFT code. DD-RSH-CAM's share of exact exchange falls from 100% at short range to 19% at long range, which is the inverse of the crystal's electronic permittivity, and is half way between at 0.3 Å. Where a band edge is made of d levels whose shell isn't full, DD-RSH-CAM's gap can be far too wide: by 1 to 3 eV in the monoxides from MnO to NiO (Liu et al., 2020, J. Phys.: Condens. Matter 32, 015502). In our tests it is 0.7 eV too wide in TiO₂, whose shell is empty, and in LiCoO₂, whose cobalt has no moment, it is 6.5 eV where HSE06 gives 4.2.", "Where Ag has a partly filled d or f shell, its levels are less sure, since its structures and spins are r²SCAN's, and a hybrid too can misplace such a shell.", "Only the nearest neighbours are listed, so longer bonds may be left out.", "The remaining notes are on the crystal's structure and ground state.", "r²SCAN puts Cu's and Ag's filled d levels too high, so such a compound's gap is typically 0.8 to 1.5 eV too narrow, and can close."], "caution": "Some of these results are doubtful; see the notes after them.", "structure": {"cell": {"a": 17.57, "b": 3.721, "c": 12.132, "beta": 110.14}, "sites": [["Ag", "4i", 0.0187, 0, 0.3801], ["Ag", "4i", 0.0597, 0, 0.1585], ["Ti", "4i", 0.2564, 0, 0.8363], ["Ti", "4i", 0.3017, 0, 0.6086], ["Ti", "4i", 0.3454, 0, 0.3821], ["Ti", "4i", 0.3853, 0, 0.1445], ["O", "4i", 0.1439, 0, 0.8436], ["O", "4i", 0.1873, 0, 0.6332], ["O", "4i", 0.229, 0, 0.4209], ["O", "4i", 0.2709, 0, 0.2057], ["O", "4i", 0.3188, 0, 0.9817], ["O", "4i", 0.3437, 0, 0.7665], ["O", "4i", 0.3881, 0, 0.5509], ["O", "4i", 0.4306, 0, 0.3354], ["O", "4i", 0.4813, 0, 0.1366]], "relaxed_in": "r²SCAN", "starting_structure": "a calculated one from the Materials Cloud three-dimensional crystals database, as copied in the data set Massive Atomic Diversity"}, "values": {"host_band_gap_eV": 4.24, "stable_charges": null, "transition_levels": [{"charges": "0/-1", "above_valence_band_eV": null, "below_conduction_band_eV": null}, {"charges": "-1/-2", "above_valence_band_eV": null, "below_conduction_band_eV": null}, {"charges": "-2/-3", "above_valence_band_eV": 1.35, "below_conduction_band_eV": 2.9}]}, "ground_state": {"method": "r²SCAN", "program": "our DFT code", "energy_above_hull_meV_per_atom": 20, "magnetic_order": "none"}, "notes_on_the_results": {"notes": ["Charges from −1 to −3 were calculated, in a supercell of 90 atoms whose images lie 10.4 Å apart. There, at one mean-value k-point, away from Γ, VASP relaxed nine defect structures with PBEsol, and then, with r²SCAN, the best at each charge that the defect held. A relaxation stops, often at its first step in the second functional, once it is predicted to gain under 4 meV more in the first or 8 meV in the second, and that gain is counted. One that runs out of steps may have up to 50 meV left. The size correction (after Kumagai and Oba) uses a static permittivity of 14 to 24 by axis. Of three sites it is on the one that is lowest at a charge of −3, by 0.06 and 1.79 eV in PBEsol. Its other charges were started only there, and on another site its levels may differ. Of the four sites that Ti has, only three were calculated.", "As the Fermi level rises through the gap, the defect's charge seems to go from 0 to −1, then −2, then −3. (0/−1) isn't settled: at a charge of 0, a further hole may well be held like the one before it, but this method can't show by how much. (−1/−2) isn't settled: at a charge of −1, a further hole may well be held like the one before it, but this method can't show by how much. (−2/−3) lies 1.35 eV above the valence-band top and 2.90 eV below the conduction-band bottom. It isn't known whether the defect can turn positive.", "Counting from the valence-band top, the study from r²SCAN's energies, in HSE06's gap of 3.2 eV, has (0/−1) not settled; (−1/−2) not settled; (−2/−3) at 1.13 eV. That puts (−2/−3) 2.05 eV below HSE06's conduction-band bottom. That study's energy at a charge of −2 isn't plain r²SCAN's, whose self-interaction tends to spread a carrier. The trapped hole's energy is taken from its orbital, as calculated in the same structure without that carrier. Not all of that study's levels are settled.", "At a charge of −3, it has 2 O at 2.06 Å, where Ti had 6 O at 1.80 to 2.19 Å, and lies 1.1 Å off the site. At a charge of −2, with one unpaired electron and 47% of the atoms' spin on one Ag, it has 4 O at 2.08 to 2.52 Å, where Ti had 6 O at 1.80 to 2.19 Å, and lies 1.0 Å off the site.", "At a charge of −2, DD-RSH-CAM leaves a force of 1.2 eV/Å, net of any in the perfect cell, on an atom, so that state might gain up to some tenths of an eV by relaxing. With self-interaction taken out, the study in r²SCAN traps a hole 1.13 eV from the valence-band top, at a charge of −2. Methods can differ by half an eV or more on such a carrier, even on one structure.", "These further numbers aren't settled. By DD-RSH-CAM's own states, at −1, −2 and −3, (−1/−2) lies 0.05 eV inside the valence band."]}, "run_times": {"this_property": ["Our DFT code, r²SCAN DFPT permittivity and Born charges with their ground state (30 atoms, 60 k-points, 80-point k-mesh for the field's response in a reduced basis): 13 min on 16 vCPUs (AMD EPYC).", "Our DFT code, RPA@r²SCAN dielectric matrix at one q-point with its ground state (30 atoms, 3 k-points, 1,553 empty bands, 150 eV screening cutoff): 57 s on 16 vCPUs (Intel Xeon).", "Our DFT code, DD-RSH-CAM single point (30 atoms, 36 k-points): 4.5 min on 16 vCPUs (Intel Xeon).", "Our DFT code, DD-RSH-CAM's screened stand-in single point with band energies (30 atoms, 36 k-points, bands at 2 k-points): 7.0 min on 16 vCPUs (AMD EPYC).", "Our DFT code, r²SCAN single point (30 atoms, 36 k-points): 19 s on 4 vCPUs (Intel Xeon).", "Our DFT code, HSE06 single point with band energies (30 atoms, 36 k-points, bands at 2 k-points): 6.9 min on 16 vCPUs (Intel Xeon).", "Our DFT code, r²SCAN single point with band energies (30 atoms, 60 k-points, bands at 4 k-points): 11 s on 16 vCPUs (Intel Xeon).", "Our DFT code, r²SCAN DFPT Γ-point phonons, permittivity and Born charges with their ground state (30 atoms, 60 k-points, 80-point k-mesh for the field's response in a reduced basis): 2.3 h on 16 vCPUs (AMD EPYC).", "pydefect, finite-size charge corrections, 21 runs: 2 to 5 s each on 4 vCPUs, summing to 54 s.", "Its runs, timed or not, include those on the perfect crystal, and the semilocal search for the defect's structures."]}}